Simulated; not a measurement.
{"subject": "a clean grain boundary", "material": "Cu (fcc)", "boundary": "Σ83 (735)[11-2] symmetric tilt boundary", "method": "Plane-wave PAW DFT in our DFT code, at 0 K, without vibrations or spin–orbit coupling. The cell is a periodic bicrystal of 60 atoms, with two equivalent boundaries about 12 Å apart. r²SCAN relaxed its atoms (to 0.01 eV/Å, from a shaken start in place of the program's test for saddles) and its third vector, with the other two held at r²SCAN's bulk lattice. The boundary's energy is the bicrystal's excess over the perfect crystal, on the same k-points in the plane. The work of separation is the energy to part one boundary into two faces in the same repeat, so it has no plastic work and no larger reconstruction. The faces are as the cut leaves them, and may keep part of the boundary. r²SCAN relaxed the faces on a coarser mesh, and their energy is on the bicrystal's. The values in PBEsol and RPBE are single points on r²SCAN's structures, scaled evenly to each method's own bulk volume. The bicrystal's mesh has 112 k-points, a Gaussian smearing of 0.15 eV is extrapolated to none, and the smooth cutoff's middle is 450 eV in r²SCAN, 450 eV in PBEsol and 450 eV in RPBE. The search for lower electronic states was on for these energies.", "search": "Potentials only proposed the structures. 1,133 trials, many with annealing, varied the grains' slide and the boundary's number of atoms, in repeats of up to 2 coincidence cells. Most ran on the learned potential NEP89, and the learned potential PET-MAD ranked the best. The first two searches, which were independent, ended on the same energy. r²SCAN relaxed 5 candidates, and this is the lowest that ended soundly, or the simplest within 0.003 J/m² plus 0.7% of it. The cut is the weakest that the potential found among 43 flat and wavy ones.", "lab_check": "This sort missed its lab check, of clean boundaries in metals. The median of three of our higher-energy boundaries stood for a polycrystal. The energies were measured hot, and ours are at 0 K. Works of separation are unchecked.", "our_tests": "These are of samples from all our crystals. Of 62 boundaries searched again, about three times as long and from other seeds, 4 fell by 3 to 5% in energy and no other by over 1%. In 30, grains 1.7 times as thick changed the energy by 1.3% on average (at most 6.5%), and the excess volume by 0.03 Å (10% of its mean). Relaxing 13 again, with no symmetry and the program's own tolerances and test for saddles, left 12 within 0.5%, while one grain of the other transformed. On six, VASP's r²SCAN was within 3% of our DFT code's in the work of separation, and in the energy within 4%, or 0.003 J/m² for a twin of 0.02.", "geometry": {"relation": "The upper grain is the lower one turned by 180° about the boundary's normal.", "disorientation_deg": 42.7, "lower_grain's_directions": {"x": "[11-2]", "y": "[-11 19 4]"}, "r²SCAN_lattice_constants_A": [3.576, 3.576, 3.576], "in_series": ["symmetric tilt about [11-2], at 143.8° (the tilt angle, which is 0° on (1-10))"]}, "boundary_energy_J_m2": {"r²SCAN": 0.988, "PBEsol": 1.043, "RPBE": 0.806}, "work_of_separation_J_m2": {"r²SCAN": 2.69, "PBEsol": 2.82, "RPBE": 1.85}, "agreement": "The methods agree on the sign of the boundary's energy, and span 24% of r²SCAN's value. The methods agree on the sign of the work of separation, and span 36% of r²SCAN's value.", "r²SCAN_form": {"about": "A bond joins atoms within 3.05 Å. An atom is disturbed if its nearest shells, of twelve or more atoms, lie, as a root mean square, over a tenth of the shortest bond from their places in either grain. A hole's radius is the distance from its middle to the nearest nucleus. Counts are for one boundary.", "excess_volume_A3_per_A2": 0.28, "repeat_in_coincidence_cells": 1, "repeat's_area_A2": 29.1, "the_boundary's_plane_is": "no mirror or glide plane", "disturbed_atoms_per_nm2": 41.2, "net_bonds_missing_per_nm2": 24.0, "bonds_cut_in_separation_per_nm2": 41.2, "shortest_distances_A": {"bicrystal": {"Cu–Cu": 2.29}, "bulk": {"Cu–Cu": 2.53}}, "roomiest_hole's_radius_A": {"bicrystal": 1.99, "bulk": 1.79}}, "r²SCAN_sites": {"about": "The 12 most disturbed of the boundary's unlike sites, and then the bulk's.", "columns": ["element", "height_over_the_boundary_A", "in_each_repeat", "bonds", "shortest_bond_A", "mean_bond_A", "voronoi_volume_A3", "bader_charge_e"], "rows": [["Cu", -0.77, 1, 9, 2.29, 2.42, 11.4, -0.09], ["Cu", 0.28, 1, 10, 2.33, 2.49, 11.8, -0.07], ["Cu", 1.41, 1, 11, 2.29, 2.53, 11.9, -0.02], ["Cu", 0.39, 1, 11, 2.43, 2.57, 12.7, 0.03], ["Cu", -0.78, 1, 12, 2.48, 2.61, 12.9, 0.04], ["Cu", 1.69, 1, 11, 2.43, 2.52, 11.9, 0.0], ["Cu", 0.78, 1, 11, 2.47, 2.56, 12.6, 0.04], ["Cu", -1.42, 1, 10, 2.33, 2.48, 12.0, -0.01], ["Cu", -1.78, 1, 11, 2.37, 2.51, 11.6, -0.04], ["Cu", 2.07, 1, 11, 2.46, 2.52, 12.2, 0.01], ["Cu", -2.01, 1, 12, 2.42, 2.57, 12.1, 0.02], ["Cu", -2.49, 1, 11, 2.39, 2.54, 12.2, 0.02], ["Cu", "bulk", null, 12, 2.53, 2.53, 11.4, 0.0]]}, "r²SCAN_other_forms": [{"repeat_in_coincidence_cells": 1, "boundary_energy_J_m2": 1.005, "excess_volume_A3_per_A2": 0.25}, {"repeat_in_coincidence_cells": 2, "boundary_energy_J_m2": 1.025, "excess_volume_A3_per_A2": 0.26}], "r²SCAN_structure": {"about": "The relaxed bicrystal, in Cartesian Å. One boundary lies at z = 12.05, and the other at about 0.", "cell": [[4.379, 0.0, 0.0], [-0.73, 6.649, 0.0], [0.0, 0.0, 24.108]], "atoms": ["Cu -0.57 5.68 0.28", "Cu 1.63 4.57 0.39", "Cu 3.83 3.27 0.78", "Cu 1.74 2.06 1.41", "Cu 3.92 0.91 1.69", "Cu 1.00 6.33 2.07", "Cu 3.13 5.11 2.49", "Cu 0.96 3.93 2.82", "Cu 3.18 2.73 3.27", "Cu 0.98 1.52 3.69", "Cu 3.17 0.32 4.05", "Cu 0.25 5.76 4.42", "Cu 2.42 4.56 4.83", "Cu 0.25 3.37 5.21", "Cu 2.45 2.17 5.63", "Cu 0.25 0.96 6.02", "Cu 1.70 6.41 6.40", "Cu -0.49 5.21 6.76", "Cu 1.70 4.00 7.18", "Cu 3.90 2.80 7.59", "Cu 1.72 1.62 7.98", "Cu 3.90 0.41 8.35", "Cu 0.96 5.83 8.75", "Cu 3.18 4.65 9.08", "Cu 0.94 3.45 9.57", "Cu 3.19 2.23 10.04", "Cu 1.00 1.05 10.27", "Cu 2.38 6.48 10.63", "Cu 0.23 5.38 11.27", "Cu 2.44 4.17 11.28", "Cu 4.22 0.97 12.33", "Cu 2.02 2.08 12.44", "Cu -0.18 3.38 12.84", "Cu 1.91 4.59 13.47", "Cu -0.27 5.74 13.74", "Cu 2.65 0.31 14.13", "Cu 0.51 1.54 14.55", "Cu 2.69 2.72 14.87", "Cu 0.47 3.92 15.33", "Cu 2.67 5.13 15.74", "Cu 0.48 6.33 16.10", "Cu 3.40 0.89 16.48", "Cu 1.23 2.09 16.88", "Cu 3.40 3.28 17.27", "Cu 1.20 4.48 17.68", "Cu 3.40 5.69 18.07", "Cu 1.95 0.24 18.45", "Cu 4.13 1.44 18.82", "Cu 1.95 2.65 19.24", "Cu -0.25 3.85 19.65", "Cu 1.92 5.03 20.03", "Cu -0.25 6.24 20.40", "Cu 2.69 0.82 20.80", "Cu 0.46 2.00 21.14", "Cu 2.71 3.20 21.62", "Cu 0.46 4.42 22.10", "Cu 2.65 5.60 22.33", "Cu 1.27 0.17 22.69", "Cu 3.42 1.27 23.33", "Cu 1.21 2.48 23.34"]}, "run_times": ["search for the boundary's low forms, on the learned potential NEP89 (in LAMMPS) and the learned potential PET-MAD, 2 runs: 305 to 395 s each on 16 vCPUs (AMD EPYC, Intel Xeon).", "r²SCAN relaxation of the bulk, in our DFT code (1 atoms): 13 s on 16 vCPUs (AMD EPYC).", "r²SCAN relaxation of one form of the boundary, with single points of it and of the perfect crystal, in our DFT code, 4 runs (58 to 64 atoms): 159 to 495 s each on 16 vCPUs (AMD EPYC).", "r²SCAN relaxation of one form of the boundary, with single points of it and of the perfect crystal, in our DFT code (130 atoms): 239 s on 32 vCPUs (AMD EPYC).", "r²SCAN single points of the bicrystal and the perfect crystal, in our DFT code, 2 runs (60 atoms): 556 to 677 s each on 16 vCPUs (AMD EPYC).", "search for the weakest cut, on the learned potential PET-MAD (60 atoms): 51 s on 16 vCPUs (Intel Xeon).", "r²SCAN relaxation and single point of the cleaved cell, in our DFT code (60 atoms): 499 s on 16 vCPUs (AMD EPYC).", "PBEsol relaxation of the bulk, in our DFT code (1 atoms): 12 s on 16 vCPUs (AMD EPYC).", "PBEsol single points of the bicrystal and the perfect crystal, in our DFT code (60 atoms): 214 s on 16 vCPUs (AMD EPYC).", "PBEsol single point of the cleaved cell, in our DFT code (60 atoms): 262 s on 16 vCPUs (AMD EPYC).", "RPBE relaxation of the bulk, in our DFT code (1 atoms): 13 s on 16 vCPUs (AMD EPYC).", "RPBE single points of the bicrystal and the perfect crystal, in our DFT code (60 atoms): 225 s on 16 vCPUs (AMD EPYC).", "RPBE single point of the cleaved cell, in our DFT code (60 atoms): 286 s on 16 vCPUs (AMD EPYC).", "r²SCAN single points of the bicrystal and the perfect crystal, in our DFT code (130 atoms): 1,056 s on 32 vCPUs (AMD EPYC)."]}